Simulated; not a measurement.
{"material": "amorphous B₀.₈Hf₀.₂O₁.₃₇N₀.₁₅ on GaN", "family": "amorphous insulators on GaN and silicon carbide", "design": {"channel": "GaN", "host": "B", "guest": "Hf", "share": 0.2, "nitrogen": 0.1}, "what": "one cell of amorphous B₀.₈Hf₀.₂O₁.₃₇N₀.₁₅", "formula": "Hf10B40N8O68", "method": "Quenched from the melt with the learned potential PET-MAD, which also gave the vibrations, and relaxed with its cell in r²SCAN (our DFT code). The gap with vibrations is from one snapshot, so its difference from the gap at rest is noisy. A gap is at Γ. It passes over one filled level for every 20 anions, and up to as many empty ones that are spread over fewer than ten atoms. The optical permittivity is from r²SCAN in VASP.", "check_against_measurements": {"summary": "Barriers for holes were compared with 18 photoemission values from three groups, mostly of simple oxides on GaN. A change of insulator within one group's values was 0.63 eV off, against 1.03 eV for predicting no change, but among the metal oxides alone it was hardly better than predicting no change. Barriers for electrons failed the same check (1.6 eV off, no better than no change), and oxynitrides, the interface's own dipole and the other properties are unchecked.", "properties": {"barrier for holes": {"bar": "missed, with an error in a change of 0.63 eV, where 0.5 was allowed and predicting no change gives 1.03", "least_change_taken_as_resolved": "0.65 eV"}}, "failed": {"barrier for electrons": "an error in a change of 1.63 eV, against a bar of 0.50 and 1.60 for predicting no change"}}, "known_limit": "Against 12 measured cases on GaN and SiC, ten of this method's conduction edges were within about 0.8 eV, as often high as low. MgO's was about 3 eV too low, and that of an oxide of Al and Ti 1.5 eV too high. So a change in the barrier for electrons between insulators was no better than predicting none.", "caveats": ["By our own rule, a cell is partly crystallised if its cations' strongest Bragg peak is over half a perfect crystal's. Glassy ones have 0.15 to 0.4 of it, and some lie between.", "The hybrid's gaps of these glasses can miss those of real films by about 2 eV either way. Silica's is 9.9 eV against a measured 8.9 (Afanas'ev and Stesmans, 2000), and MgO's barriers on GaN are 2.3 eV for holes and 0.1 for electrons, against a measured 1.2 and 2.8 (Supardan and colleagues, 2019)."], "quench_ps": 14.4, "partly_crystallised": false, "density_g_cm3": 3.373, "optical_permittivity_zz": 2.614, "gap_ev": {"r2scan": 5.324, "hse06": 6.476, "dielectric_dependent_pbe0": 8.551, "dielectric_dependent_pbe0_with_vibrations": 8.059}, "cations": {"B": {"anions_around": 3.0, "median_bond_angstrom": 1.377}, "Hf": {"anions_around": 5.6, "median_bond_angstrom": 2.039}}, "largest_force_left_ev_angstrom": 0.041, "structure_from_learned_potential": {"lattice_angstrom": [[11.924, 0.0, 0.0], [0.0, 11.924, 0.0], [0.0, 0.0, 11.924]], "sites_fractional": [["B", 0.0032, 0.105, 0.7593], ["O", 0.1112, 0.7817, 0.1197], ["O", 0.8583, 0.6211, 0.774], ["O", 0.0949, 0.4055, 0.0956], ["O", 0.5274, 0.3459, 0.6863], ["B", 0.972, 0.9803, 0.1807], ["O", 0.4861, 0.7032, 0.6878], ["B", 0.5835, 0.7246, 0.1937], ["O", 0.4064, 0.2492, 0.8077], ["B", 0.6325, 0.0939, 0.8007], ["B", 0.1062, 0.4103, 0.9842], ["O", 0.9145, 0.9084, 0.2478], ["O", 0.742, 0.071, 0.8295], ["B", 0.1803, 0.8628, 0.6984], ["O", 0.8096, 0.1592, 0.9949], ["B", 0.1425, 0.6094, 0.9189], ["B", 0.7251, 0.6384, 0.0734], ["N", 0.622, 0.6208, 0.1379], ["B", 0.7168, 0.1655, 0.32], ["B", 0.5411, 0.7913, 0.394], ["B", 0.4455, 0.4035, 0.4604], ["B", 0.5105, 0.2632, 0.764], ["N", 0.0877, 0.007, 0.1904], ["Hf", 0.5777, 0.847, 0.7844], ["Hf", 0.8018, 0.874, 0.0153], ["O", 0.2303, 0.5821, 0.6848], ["O", 0.4216, 0.515, 0.4881], ["B", 0.8255, 0.1258, 0.8852], ["Hf", 0.125, 0.8213, 0.9578], ["O", 0.2801, 0.8885, 0.9701], ["B", 0.3676, 0.2023, 0.9017], ["O", 0.2663, 0.5562, 0.2118], ["O", 0.7819, 0.7374, 0.0981], ["O", 0.0544, 0.6787, 0.6553], ["O", 0.4345, 0.8005, 0.8736], ["O", 0.4131, 0.1953, 0.0125], ["O", 0.1823, 0.1772, 0.5295], ["B", 0.8444, 0.7194, 0.4438], ["B", 0.9912, 0.3594, 0.8352], ["O", 0.9033, 0.4349, 0.5726], ["Hf", 0.342, 0.6706, 0.7745], ["O", 0.0814, 0.4998, 0.5751], ["O", 0.9382, 0.8485, 0.9279], ["B", 0.1545, 0.0464, 0.0994], ["B", 0.1281, 0.5951, 0.6436], ["N", 0.5159, 0.7045, 0.4792], ["O", 0.1589, 0.4992, 0.9336], ["O", 0.7897, 0.6929, 0.5396], ["O", 0.1176, 0.4739, 0.3151], ["O", 0.4074, 0.073, 0.3977], ["O", 0.1018, 0.858, 0.7877], ["O", 0.5599, 0.3834, 0.4611], ["B", 0.1253, 0.767, 0.2301], ["Hf", 0.7802, 0.5017, 0.8404], ["O", 0.6911, 0.8375, 0.9014], ["O", 0.1842, 0.0299, 0.3747], ["O", 0.1136, 0.0944, 0.7943], ["O", 0.6268, 0.2214, 0.3645], ["O", 0.8406, 0.8312, 0.6756], ["N", 0.7239, 0.4314, 0.6705], ["Hf", 0.9884, 0.5097, 0.4198], ["O", 0.8225, 0.2015, 0.3392], ["B", 0.9119, 0.9099, 0.365], ["B", 0.5172, 0.5014, 0.8952], ["Hf", 0.2799, 0.1859, 0.4011], ["O", 0.0674, 0.3265, 0.9143], ["B", 0.6235, 0.0162, 0.2051], ["O", 0.2605, 0.0897, 0.1204], ["N", 0.9323, 0.368, 0.3517], ["B", 0.7848, 0.4, 0.5756], ["O", 0.7091, 0.0774, 0.2465], ["O", 0.3682, 0.3265, 0.4356], ["O", 0.952, 0.2105, 0.133], ["O", 0.9769, 0.0967, 0.6516], ["N", 0.2638, 0.1441, 0.9216], ["O", 0.5546, 0.482, 0.0012], ["O", 0.6042, 0.4741, 0.8162], ["Hf", 0.0826, 0.0445, 0.5298], ["O", 0.8933, 0.6351, 0.3839], ["B", 0.6429, 0.3125, 0.4363], ["B", 0.1679, 0.5648, 0.2663], ["B", 0.4753, 0.9957, 0.3565], ["B", 0.3774, 0.5646, 0.2339], ["O", 0.0432, 0.6655, 0.9112], ["O", 0.232, 0.6835, 0.9136], ["O", 0.4237, 0.5474, 0.8601], ["B", 0.4525, 0.6109, 0.4342], ["B", 0.5405, 0.5394, 0.1], ["O", 0.5209, 0.7932, 0.1227], ["B", 0.5492, 0.7297, 0.594], ["O", 0.6019, 0.2044, 0.7998], ["O", 0.5624, 0.0103, 0.77], ["B", 0.8913, 0.1386, 0.0739], ["O", 0.1497, 0.9194, 0.6049], ["O", 0.2793, 0.8127, 0.7099], ["O", 0.177, 0.2428, 0.2829], ["B", 0.6158, 0.4152, 0.7109], ["B", 0.0011, 0.4349, 0.6341], ["O", 0.903, 0.0197, 0.0924], ["B", 0.3887, 0.8744, 0.9506], ["O", 0.4189, 0.6238, 0.3227], ["N", 0.6427, 0.7982, 0.6306], ["Hf", 0.9534, 0.755, 0.7697], ["O", 0.1532, 0.8496, 0.3048], ["O", 0.8838, 0.3776, 0.8626], ["Hf", 0.0476, 0.3162, 0.226], ["O", 0.03, 0.382, 0.7276], ["B", 0.8408, 0.3044, 0.3906], ["O", 0.6028, 0.7584, 0.3005], ["O", 0.5029, 0.8972, 0.413], ["O", 0.8488, 0.8296, 0.4148], ["B", 0.1455, 0.9639, 0.2935], ["O", 0.4442, 0.5165, 0.1562], ["O", 0.1109, 0.6625, 0.2803], ["B", 0.7589, 0.7786, 0.6141], ["B", 0.5405, 0.8957, 0.0788], ["O", 0.9306, 0.1335, 0.8448], ["O", 0.7606, 0.5694, 0.9916], ["O", 0.5201, 0.0075, 0.2481], ["B", 0.3131, 0.1369, 0.0315], ["O", 0.9649, 0.9903, 0.422], ["N", 0.7566, 0.339, 0.4746], ["O", 0.6432, 0.9538, 0.1065], ["O", 0.4694, 0.9422, 0.0048], ["O", 0.1126, 0.0341, 0.9895], ["B", 0.1611, 0.0937, 0.8967]]}, "structure_after_r2scan": {"lattice_angstrom": [[11.754, 0.159, -0.153], [0.159, 12.022, -0.527], [-0.153, -0.527, 11.934]], "sites_fractional": [["B", 0.9566, 0.1083, 0.7191], ["O", 0.1026, 0.7777, 0.0951], ["O", 0.8219, 0.6374, 0.7744], ["O", 0.1198, 0.4248, 0.1197], ["O", 0.5316, 0.3281, 0.692], ["B", 0.9719, 0.9976, 0.1567], ["O", 0.4924, 0.709, 0.6946], ["B", 0.5633, 0.7305, 0.1938], ["O", 0.3948, 0.2142, 0.764], ["B", 0.6205, 0.0962, 0.8419], ["B", 0.1272, 0.4301, 0.0089], ["O", 0.9148, 0.912, 0.1991], ["O", 0.7214, 0.082, 0.9034], ["B", 0.1704, 0.8536, 0.6831], ["O", 0.8791, 0.195, 0.9624], ["B", 0.1476, 0.6171, 0.9173], ["B", 0.7108, 0.6402, 0.0736], ["N", 0.604, 0.6284, 0.1305], ["B", 0.7326, 0.1547, 0.3293], ["B", 0.5347, 0.7883, 0.4079], ["B", 0.4529, 0.4022, 0.4912], ["B", 0.5053, 0.2461, 0.758], ["N", 0.0912, 0.0143, 0.1657], ["Hf", 0.5732, 0.8489, 0.798], ["Hf", 0.8008, 0.8723, 0.0291], ["O", 0.2252, 0.5724, 0.7026], ["O", 0.438, 0.5182, 0.5194], ["B", 0.8194, 0.1352, 0.879], ["Hf", 0.1151, 0.8292, 0.9448], ["O", 0.2655, 0.9046, 0.9733], ["B", 0.3448, 0.1852, 0.8565], ["O", 0.2892, 0.5372, 0.3002], ["O", 0.7689, 0.7387, 0.0989], ["O", 0.0357, 0.6306, 0.6348], ["O", 0.4217, 0.8119, 0.8762], ["O", 0.3891, 0.202, 0.969], ["O", 0.1766, 0.1664, 0.5407], ["B", 0.8418, 0.7382, 0.4174], ["B", 0.028, 0.3651, 0.8443], ["O", 0.9183, 0.4113, 0.6001], ["Hf", 0.3439, 0.6747, 0.7729], ["O", 0.105, 0.4501, 0.5893], ["O", 0.9296, 0.8443, 0.9236], ["B", 0.145, 0.0628, 0.075], ["B", 0.1272, 0.5595, 0.6492], ["N", 0.5196, 0.7037, 0.4878], ["O", 0.1682, 0.5228, 0.9658], ["O", 0.762, 0.7998, 0.4781], ["O", 0.0991, 0.5157, 0.3422], ["O", 0.4084, 0.0752, 0.4241], ["O", 0.0908, 0.8469, 0.7695], ["O", 0.5671, 0.3746, 0.4781], ["B", 0.1423, 0.7684, 0.2001], ["Hf", 0.7895, 0.5054, 0.8423], ["O", 0.6865, 0.8349, 0.9139], ["O", 0.1833, 0.0414, 0.3562], ["O", 0.0563, 0.0987, 0.7818], ["O", 0.6383, 0.2113, 0.3716], ["O", 0.8503, 0.829, 0.6578], ["N", 0.7349, 0.4025, 0.6884], ["Hf", 0.9832, 0.5137, 0.4616], ["O", 0.8368, 0.2009, 0.3329], ["B", 0.9247, 0.8854, 0.3133], ["B", 0.5178, 0.4994, 0.8945], ["Hf", 0.281, 0.1919, 0.4254], ["O", 0.1009, 0.3412, 0.9302], ["B", 0.6284, 0.0015, 0.2325], ["O", 0.2431, 0.1226, 0.0891], ["N", 0.9405, 0.3729, 0.3689], ["B", 0.7992, 0.3779, 0.5928], ["O", 0.7243, 0.0513, 0.2733], ["O", 0.3698, 0.3284, 0.4786], ["O", 0.979, 0.231, 0.1368], ["O", 0.9586, 0.098, 0.6068], ["N", 0.2413, 0.1295, 0.8796], ["O", 0.5324, 0.4753, 0.0025], ["O", 0.6107, 0.4614, 0.8261], ["Hf", 0.0821, 0.0318, 0.5084], ["O", 0.873, 0.6325, 0.4398], ["B", 0.6526, 0.3047, 0.4465], ["B", 0.1806, 0.5753, 0.291], ["B", 0.4771, 0.9922, 0.3853], ["B", 0.3963, 0.5476, 0.2621], ["O", 0.0452, 0.6607, 0.8829], ["O", 0.2334, 0.6941, 0.9094], ["O", 0.4332, 0.5566, 0.8506], ["B", 0.4798, 0.5932, 0.4516], ["B", 0.519, 0.5477, 0.0963], ["O", 0.5012, 0.8026, 0.1296], ["B", 0.5515, 0.7385, 0.603], ["O", 0.5946, 0.2035, 0.8183], ["O", 0.5542, 0.0113, 0.8043], ["B", 0.9195, 0.1647, 0.0632], ["O", 0.1403, 0.9148, 0.5957], ["O", 0.2704, 0.7993, 0.6915], ["O", 0.189, 0.2644, 0.3077], ["B", 0.6236, 0.3927, 0.7242], ["B", 0.0251, 0.3902, 0.645], ["O", 0.8977, 0.0525, 0.0862], ["B", 0.3763, 0.8871, 0.9577], ["O", 0.4842, 0.5614, 0.3373], ["N", 0.6435, 0.8094, 0.6424], ["Hf", 0.9436, 0.7417, 0.7579], ["O", 0.1742, 0.8602, 0.2707], ["O", 0.9318, 0.4247, 0.8648], ["Hf", 0.0641, 0.3396, 0.2427], ["O", 0.0567, 0.3343, 0.7332], ["B", 0.853, 0.3028, 0.3952], ["O", 0.5793, 0.757, 0.3043], ["O", 0.4978, 0.8956, 0.439], ["O", 0.8883, 0.7817, 0.3274], ["B", 0.1534, 0.9725, 0.2663], ["O", 0.4175, 0.5418, 0.1506], ["O", 0.1488, 0.6684, 0.2441], ["B", 0.7525, 0.8144, 0.5938], ["B", 0.5285, 0.8998, 0.0912], ["O", 0.8532, 0.1274, 0.7711], ["O", 0.7522, 0.5624, 0.9965], ["O", 0.5283, 0.9984, 0.2815], ["B", 0.2907, 0.1482, 0.9925], ["O", 0.9721, 0.9577, 0.3899], ["N", 0.7686, 0.3316, 0.4829], ["O", 0.6354, 0.9487, 0.1232], ["O", 0.4577, 0.951, 0.0208], ["O", 0.0913, 0.0438, 0.9678], ["B", 0.1278, 0.0934, 0.8699]]}, "run_times": ["r²SCAN and HSE06 on the channel's crystal in our DFT code (4 atoms): 11 s on 16 vCPUs (Intel Xeon).", "melt, quench and vibrations of the glass with PET-MAD, 6 runs (126 atoms): 2,631 to 3,437 s each on 4 vCPUs (AMD EPYC).", "r²SCAN relaxation of the glass in our DFT code, 6 runs (126 atoms): 269 to 983 s each on 16 vCPUs (AMD EPYC, Intel Xeon).", "levels of the glass in our DFT code, once with HSE06 and twice with dielectric-dependent PBE0, 6 runs (126 atoms): 377 to 813 s each on 16 vCPUs (AMD EPYC, Intel Xeon).", "melt and quench of the insulator on the channel with PET-MAD, 10 runs (303 atoms): 735 to 3,627 s each on 16 vCPUs (AMD EPYC, Intel Xeon).", "r²SCAN relaxation of the stack in our DFT code, 10 runs (393 atoms): 541 to 1,406 s each on 16 vCPUs (AMD EPYC, Intel Xeon)."]}